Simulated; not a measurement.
{"title": "Diffusion of Sn through HfC, by C vacancies", "series": ["Guests in HfC, on the C site", "Sn in conducting carbides, on a non-metal's site"], "method": "Plane-wave PAW DFT in our DFT code, in a neutral periodic cell of the ideal crystal, of fixed size, at 0 K, with no zero-point energy or spin–orbit coupling. The learned potential PET-OMat-S 1.0 proposed starting structures, and gives none of the values. r²SCAN relaxed them with quicker settings: a 2×2×2 k-mesh, a smearing of 0.2 eV, coarser grids, larger cores for a host's late metals, and plane waves that fade out around 390 eV. r²SCAN's energies are single points at those structures, on a 5×5×5 mesh (interpolated from a coarser one) with that cutoff at 390 eV and a search for lower electronic and magnetic states, and are extrapolated from a smearing of 0.1 eV to none. PBEsol, RPBE and optB86b-vdW gave single points on the coarse mesh, with spin only where r²SCAN has moments and with those structures stretched to each one's own lattice, and take r²SCAN's correction for the mesh.", "search": "The potential found 9 forms and tried 61 paths between them. r²SCAN then made 10 relaxations, screened the saddles that could matter by single points, and made 3 climbing-image elastic bands, from bent starts. No saddle's vibrations were calculated. The search allows one vacancy, within 6.0 Å of the guest, and at most one host atom on a wrong site, so it leaves out clusters of vacancies. This is diffusion through the perfect lattice, while in a real film grain boundaries are often much faster.", "definitions": "The migration barrier is the highest saddle of the lowest path found on which the guest can travel without end, over the defect's lowest form. The pair has to travel as a whole, so the vacancy must also get round the guest, or leave it and come back. A binding energy is positive where the two attract. The activation energies are the highest saddle over the lone guest on its site, with and without the cost of making the vacancy, and hold at low temperature while few guests are paired. But where a vacancy costs less than the binding energy, most guests on these sites are paired in equilibrium, so the one with equilibrium vacancies counts from the pair, and equals the migration barrier. Clusters aren't allowed for. A guest that prefers another sort of site has to pay that difference too. A removed host atom goes to a reservoir at either of two limits. Each is where the host meets that pure element (hexagonal close-packed Hf; diamond) or, if that comes first, where the other element's vacancies cost nothing. Each method has its own limits, which are named as in r²SCAN. These are outer bounds, which ignore antisites, the host's other compounds and any that the guest would form. A relaxation volume is by how much the defect would swell a free crystal, and directions are on the conventional cell's three axes.", "known_errors": "Against measurements, the main method's activation energies with equilibrium vacancies, taken at a pure element's chemical potential or midway between the two and not at these records' narrower limits, were 51% off on average (2.25 eV, and at worst 101% too high, for Mo in MoSi₂) for 10 cases in TiC, ZrC, NbC, NiAl, MoSi₂, TiSi₂, CoSi₂ and TiN, and 9 were too high. That misses our mark for the values. The other functionals erred alike. The cell's size and the search's limits explain a part. The rest, which wasn't tested, is probably that real samples are off stoichiometry, and diffuse by clusters of defects or along boundaries. So diffusion in a real film may be many decades faster. The barrier wasn't checked apart from the other terms. In tests, a final mesh 1.6 times as dense moved 9 barriers by 0.01 eV on average (0.4% of their size, and 0.03 eV at most), and 21 vacancies' formation energies by 0.03 eV on average (1.4% of their size, and 0.13 eV at most). Cells of twice the size moved 14 barriers by 0.09 eV on average (3.0% of their size, and 0.39 eV at most), and 12 vacancies' formation energies by 0.07 eV on average (2.3% of their size, and 0.29 eV at most). VASP in our DFT code's place moved 7 barriers by 0.01 eV on average (0.3% of their size, and 0.02 eV at most), and 4 vacancies' formation energies by 0.01 eV on average (0.3% of their size, and 0.02 eV at most). The search can miss a lower path or form. Of 53 routes that a test searched again, twice as hard and with other potentials, 4 ended with a saddle or a resting form over 0.1 eV lower, and 2 with one that much higher, by up to 23% of the barrier. Binding energies are less sure in proportion. The denser mesh moved 7 of them by 0.03 eV on average (9% of their size, and 0.06 eV at most), and the larger cells moved 10 by 0.04 eV (10%, and 0.14 eV at most).", "host": {"name": "HfC", "structure": "rock salt", "space_group": "Fm-3m (225)", "r²SCAN lattice constants, Å": [4.641, 4.641, 4.641], "r²SCAN bulk modulus, GPa": 245, "supercell": "128 sites, at least 13.13 Å from their images", "formation energy, eV per atom": {"r²SCAN": -1.14, "PBEsol": -1.0, "RPBE": -0.97, "optB86b-vdW": -1.05}, "r²SCAN mean Bader charges, e": {"Hf": 2.07, "C": -2.07}, "r²SCAN chemical potentials, in eV from the pure elements'": {"Hf-rich (where C vacancies cost nothing)": {"Hf": -0.84, "C": -1.44}, "C-rich": {"Hf": -2.28, "C": 0.0}}}, "values": {"migration barrier, eV": {"r²SCAN": 3.66, "PBEsol": 3.47, "RPBE": 3.31, "optB86b-vdW": 3.57}, "vacancy's formation energy, eV": {"against pure C": {"r²SCAN": 1.44, "PBEsol": 1.22, "RPBE": 1.12, "optB86b-vdW": 1.42}, "Hf-rich (where C vacancies cost nothing)": {"r²SCAN": 0.0, "PBEsol": 0.0, "RPBE": 0.0, "optB86b-vdW": 0.0}, "C-rich": {"r²SCAN": 1.44, "PBEsol": 1.22, "RPBE": 1.12, "optB86b-vdW": 1.42}}, "activation energy with equilibrium vacancies, eV": {"Hf-rich (where C vacancies cost nothing)": {"r²SCAN": 3.66, "PBEsol": 3.47, "RPBE": 3.31, "optB86b-vdW": 3.57}, "C-rich": {"r²SCAN": 4.93, "PBEsol": 4.5, "RPBE": 4.26, "optB86b-vdW": 4.8}}, "binding energy of the lowest pair, eV": {"r²SCAN": 0.18, "PBEsol": 0.18, "RPBE": 0.17, "optB86b-vdW": 0.18}, "activation energy at a fixed concentration of vacancies, eV": {"r²SCAN": 3.48, "PBEsol": 3.29, "RPBE": 3.14, "optB86b-vdW": 3.38}, "r²SCAN binding energy of a pair 5.68 Å apart, eV": 0.08, "the path's highest hop that moves the guest": {"in which": "the guest moves 3.1 Å", "its top over the lowest pair, eV": {"r²SCAN": 2.72, "PBEsol": 2.7, "RPBE": 2.53, "optB86b-vdW": 2.73}}, "directions": "That barrier is for travel in all three dimensions.", "agreement": "r²SCAN, PBEsol, RPBE and optB86b-vdW put the migration barrier from 3.31 to 3.66 eV, a spread of 10% of r²SCAN's value."}, "rates": {"about": "Each is log₁₀ of a rate in s⁻¹, as ν exp(−E/kT) with that functional's energy. ν is 18 THz, the frequency in a sine-shaped well of the limiting hop's r²SCAN height, length and mass. That leaves out the entropy and the number of equivalent hops, which can add two or more decades, and an error of 0.1 eV is 0.75 decades at 400 °C.", "one pair's passages over the highest saddle": {"100 °C": {"r²SCAN": -36.2, "PBEsol": -33.6, "RPBE": -31.4, "optB86b-vdW": -34.9}, "400 °C": {"r²SCAN": -14.2, "PBEsol": -12.7, "RPBE": -11.5, "optB86b-vdW": -13.4}, "800 °C": {"r²SCAN": -3.9, "PBEsol": -3.0, "RPBE": -2.3, "optB86b-vdW": -3.5}}}, "the lowest form, in r²SCAN": {"form": "The guest is on a site of C, 0.09 Å from its centre. Empty site: C (3.2 Å from the guest).", "guest's nearest atoms' distances, Å": {"Hf": [2.55, 2.55, 2.57, 2.57, 2.61, 2.61], "C": [3.26, 3.26, 3.27, 3.27, 3.31, 3.31]}, "guest's Bader charge, e": -0.95, "guest's Bader volume, Å³": 21.5, "guest's moment, μB": 0.0, "relaxation volume, Å³": 20.7, "atoms around the guest (x y z from it, Å)": "Hf 0.00 2.55 -0.19; Hf 0.00 -0.19 2.55; Hf -2.57 -0.07 -0.07; Hf 2.57 -0.06 -0.06; Hf 0.00 -2.61 -0.07; Hf 0.00 -0.07 -2.61; C -2.33 2.28 -0.06; C -2.33 -0.06 2.28; C 2.33 -0.06 2.28; C 2.33 2.28 -0.06; C 0.00 2.30 -2.38; C 0.00 -2.38 2.30; C -2.34 -0.06 -2.40; C -2.34 -2.40 -0.06; C 2.34 -2.40 -0.06; C 2.34 -0.06 -2.40; C 0.00 -2.40 -2.40"}, "the highest saddle, in r²SCAN": {"on a hop in which": "an atom of C moves 2.13 Å", "that atom's nearest atoms' distances, Å": {"C": [2.06], "Hf": [2.13, 2.16, 2.28], "Sn": [2.16]}, "guest's nearest atoms' distances, Å": {"C": [2.16], "Hf": [2.58, 2.58, 2.59, 2.6, 2.6, 2.6]}, "guest's Bader charge, e": -0.5, "guest's Bader volume, Å³": 19.1, "guest's moment, μB": 0.0, "relaxation volume, Å³": 26.3, "atoms around the guest (x y z from it, Å)": "C -1.48 0.87 1.32; Hf 0.19 -0.04 2.57; Hf 0.05 -2.58 -0.04; Hf 0.07 2.59 -0.12; Hf 2.60 0.03 -0.02; Hf 0.04 0.00 -2.60; Hf -2.59 -0.08 -0.28; C -2.24 2.28 0.03; C 0.04 -2.28 2.31; C -2.29 -2.33 -0.04; C 0.05 2.36 -2.34; C 0.05 -2.33 -2.38; C 2.38 -2.32 -0.03; C 2.39 0.02 2.32; C 2.38 0.01 -2.36; C 2.38 2.36 -0.03; C -2.30 0.00 -2.44"}, "path": {"about": "Energies here are r²SCAN's with the quicker settings, over form A, which is the lowest with the final ones. These hops can be repeated without end, and each round advances the guest by 1.64 Å along [1 0 -1] on average.", "forms": {"A": {"energy, eV": 0.0, "form": "The guest is on a site of C, 0.09 Å from its centre. Empty site: C (3.2 Å from the guest)."}, "B": {"energy, eV": 3.06, "form": "The guest is on a site of C, 0.03 Å from its centre. Empty or shared sites: C (3.3 Å from the guest), C (3.3 Å from the guest). An atom of C (2.1 Å from the guest) lies off the sites, 1.5 Å from an atom of C."}}, "hops": [{"from": "A", "to": "B", "in which": "an atom of C moves 2.13 Å", "top, eV": 3.7}, {"from": "B", "to": "A", "in which": "an atom of C moves 2.13 Å", "top, eV": 3.7}, {"from": "A", "to": "A", "in which": "the guest moves 3.1 Å", "top, eV": 2.77}]}, "run_times": ["r²SCAN relaxation of the perfect supercell, in our DFT code (128 atoms): 133 s on 16 vCPUs (AMD EPYC).", "r²SCAN single points at the full cutoff, on the fine mesh with a search for lower electronic states, and on the coarse mesh, in our DFT code, 2 runs (127 to 128 atoms): 614 to 695 s each on 32 vCPUs (AMD EPYC).", "single points in PBEsol, RPBE, optB86b-vdW, in our DFT code, 2 runs (127 to 128 atoms): 283 to 339 s each on 8 vCPUs (AMD EPYC).", "relaxations of a reference crystal or molecule in each functional, in our DFT code, 8 runs (2 to 8 atoms): 4 to 49 s each on 8 vCPUs (AMD EPYC).", "a search for forms and paths with the learned potential PET-OMat-S 1.0, which only proposes structures (127 atoms): 1,017 s on 8 vCPUs (AMD EPYC).", "a stretch of the search for the lowest path, which is many r²SCAN relaxations and elastic bands, in our DFT code (127 atoms): 100 s on one H100.", "r²SCAN single points at the full cutoff, on the fine mesh with a search for lower electronic states, and on the coarse mesh, in our DFT code, 5 runs (127 to 128 atoms): 39 to 56 s each on one H100.", "single points in PBEsol, RPBE, optB86b-vdW, in our DFT code, 2 runs (127 to 128 atoms): 13 to 26 s each on one H100.", "a search for single sites' forms with the learned potential PET-OMat-S 1.0, which only proposes structures, 2 runs (127 to 128 atoms): 106 to 535 s each on 4 vCPUs (AMD EPYC).", "r²SCAN relaxations of one site, in our DFT code, 2 runs (127 to 128 atoms): 105 to 205 s each on 8 vCPUs (AMD EPYC, Intel Xeon 6975P-C)."]}